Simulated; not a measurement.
{"material": "amorphous B₃₇N₃₂H₃₁ at 2.405 g/cm³", "family": "covalent amorphous films", "design": {"base": "B", "second": "H", "second_percent": 31, "third": "N", "third_percent": 32, "fourth": null, "fourth_percent": 0, "packing": 86}, "nominal_atomic_percent": {"B": 37.0, "H": 31.0, "N": 32.0}, "method": "Learned potentials (NEPs) cooled 6 melts of about 128 atoms (starting temperature 3900 to 4000 K) at 8.8 to 560 K/ps, at the design's density. Of several coolings of each, the amorphous one of lowest energy was annealed by the learned potential PET-MAD. The amorphous ones were 5 from NEP89. r²SCAN+rVV10 then relaxed each glass's atoms at 0 K. Springs hindered gas molecules from forming while it was hot, and where there is Si they also hinder any O from bonding to C or H. The density is an input. So fast a quench leaves far more dangling bonds than a real film has, and the composition may really crystallise or unmix. VASP then calculated the cells in r²SCAN+rVV10 at one k-point, without spin. A cell counts as relaxed if no force is over 0.15 eV/Å. A learned potential proposes how the ions follow a strain or a field, and directions in which it slides are pinned. That can leave one cell's modulus a fifth too high. The moduli are Voigt's averages, an upper bound. Neighbours are counted within 0.4 Å of the sum of their covalent radii but not across four-membered rings, and their means are over the atoms other than hydrogen. The mean bond length averages each kind of bond's median, and leaves out bonds to hydrogen. The formation energy is from the elements' crystals and molecules, whose runs had their own cutoff and k-meshes, with no correction. The electrons' responses are plain r²SCAN's. The spectrum is of independent electrons on a finer mesh, with the empty bands raised by HSE06's shift. The index is at 633 nm, from ε∞ in a finite field, with that spectrum's dispersion. A defect's absorption can pull a cell's index below √ε∞.", "check_against_measurements": {"summary": "Against measurements on deposited films, at their measured densities, this method's mean error, and its root-mean-square error in a change, were: Young's modulus 15% high and 31% (9 cases, and 4 with no value); index 31% high and 76% (10 cases, and 7 with no value); dielectric constant κ 4% low and 23% (13 cases, and 1 with no value). Over amorphous materials of all sorts, they were 1% high and 2% for 50 bond lengths, and 1% high and 13% for 53 coordination numbers. The index did no better than predicting no change. No formation energy or thermal conductivity was compared.", "properties": {"Young's modulus": {"bar": "missed, with an error in a change of 31%, against a bar of 22% and 143% for predicting no change", "least_change_taken_as_resolved": "37%"}, "dielectric constant κ": {"bar": "missed, with an error in a change of 23%, against a bar of 15% and 40% for predicting no change", "least_change_taken_as_resolved": "27%"}, "mean bond length": {"bar": "missed, with an error in a change of 2.7% among films, against a bar of 2% and 22% for predicting no change", "least_change_taken_as_resolved": "4%"}, "mean coordination number": {"bar": "missed, with an error in a change of 13% (15% among films), against a bar of 10% and 69% for predicting no change", "least_change_taken_as_resolved": "17%"}}, "failed": {"refractive index": "an error in a change of 76%, against a bar of 3.5% and 18% for predicting no change"}}, "caution": "Some of these results are doubtful; see the notes after them.", "density_g_per_cm3": {"mean": 2.405, "standard_error": 0.0, "cells": 5}, "youngs_modulus_gpa": {"mean": 282.043, "standard_error": 12.98, "cells": 5}, "refractive_index": {"mean": 2.222, "standard_error": 0.027, "cells": 3}, "static_dielectric_constant": {"mean": 7.02, "standard_error": 0.534, "cells": 2}, "mean_coordination": {"mean": 3.668, "standard_error": 0.044, "cells": 5}, "mean_bond_length_angstrom": {"mean": 1.537, "standard_error": 0.007, "cells": 5}, "formation_energy_ev_per_atom": {"mean": -0.561, "standard_error": 0.011, "cells": 5}, "pressure_gpa": {"mean": 12.547, "standard_error": 0.958, "cells": 5}, "reuss_lower_bound_on_youngs_modulus_gpa": 261.569, "neighbours": {"B": {"B": {"number": 0.624, "median_distance_angstrom": 1.76}, "H": {"number": 0.574, "median_distance_angstrom": 1.23}, "N": {"number": 2.629, "median_distance_angstrom": 1.51}}, "H": {"B": {"number": 0.683, "median_distance_angstrom": 1.23}, "N": {"number": 0.477, "median_distance_angstrom": 1.024}}, "N": {"B": {"number": 3.024, "median_distance_angstrom": 1.51}, "H": {"number": 0.461, "median_distance_angstrom": 1.024}}}, "notes_on_the_results": {"remarks": ["1 of the 6 melts ended with crystallites or stacked layers, and is left out.", "Cell 1 gave no ions' response. The learned potential, which proposes the ions' moves, kept sliding into other minima.", "HSE06's highest filled and lowest empty levels at Γ, which may be a defect's, lie 2.66, 2.39, 2.83 eV apart in the cells. It puts the six levels on each side of the gap 0.83 eV further apart, on average, than r²SCAN does.", "The cells' own indices are 2.218, 2.269, 2.177."]}, "run_times": ["melt and quenches on learned NEPs in LAMMPS, and an anneal on PET-MAD-S 1.6, 6 runs (126 to 130 atoms): 6,011 to 6,197 s each on 4 vCPUs (AMD EPYC).", "r²SCAN+rVV10 relaxation in VASP, 5 runs (126 to 130 atoms): 467 to 1,145 s each on 16 vCPUs (AMD EPYC, Intel Xeon).", "r²SCAN response to a field in VASP, 3 runs (128 to 130 atoms): 331 to 603 s each on 16 vCPUs (AMD EPYC, Intel Xeon).", "r²SCAN+rVV10 force constants in VASP, with no result: 330 s on 16 vCPUs (Intel Xeon).", "r²SCAN+rVV10 elastic constants in VASP, 5 runs (126 to 130 atoms): 714 to 1,464 s each on 16 vCPUs (AMD EPYC, Intel Xeon).", "HSE06 levels in VASP, 3 runs (128 to 130 atoms): 73 to 80 s each on 16 vCPUs (AMD EPYC, Intel Xeon).", "r²SCAN optical spectrum in VASP, 3 runs (128 to 130 atoms): 215 to 810 s each on 16 vCPUs (AMD EPYC, Intel Xeon).", "r²SCAN+rVV10 force constants in VASP, 2 runs (128 to 130 atoms): 788 to 1,363 s each on 16 vCPUs (AMD EPYC)."]}